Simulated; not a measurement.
{"formula": "TlSO3Cl", "space_group": "R-3m", "property": "phonon spectrum", "method": {"name": "harmonic phonons by finite displacements in r²SCAN", "program": "Our DFT code for the forces and phonopy 4.13 for the interpolation, with our own scripts for the force constants and sums", "known_error": "In our tests of r²SCAN, 11 of 136 crystals with a measured structure had an imaginary mode, and in 7 crystals whose lowest mode was at 20i to 73i cm⁻¹, VASP's lay within 9 cm⁻¹ of it."}, "notes": ["The force constants are from frozen waves at 4 distinct wavevectors, on a superlattice that is at least 11 Å across.", "The LO–TO splitting is from Born charges and ε∞ found by perturbation theory in our DFT code with r²SCAN.", "The optical frequencies at Γ are without the shift of the longitudinal modes.", "The zone's boundary is listed only where a wave doubles the cell.", "The dispersion's lines are in the reciprocal axes of the conventional cell, and run from Γ up to the wave that doubles the primitive cell. A point with * is interpolated, which is least sure for the lowest branches, and can make a real mode imaginary. At ζ = 0 the longitudinal modes have their shift for that direction.", "A negative frequency is an imaginary one.", "Wavevectors q are in the reciprocal axes of the conventional cell.", "The vibrations are calculated without spin–orbit coupling, which can shift them with such heavy atoms.", "The remaining notes are on the crystal's structure and ground state.", "The gap in r²SCAN is typically 20 to 30% too narrow, by our tests.", "With spin–orbit coupling a gap in r²SCAN is usually too narrow, so it needn't be nearer the real one than the gap without."], "caution": "Some of these results are doubtful; see the notes after them.", "structure": {"cell": {"a": 5.913, "c": 22.329}, "sites": [["Tl", "3a", 0, 0, 0], ["Tl", "3b", 0, 0, 0.5], ["S", "6c", 0, 0, 0.2471], ["Cl", "6c", 0, 0, 0.3446], ["O", "18h", 0.138, 0.862, 0.7665]], "relaxed_in": "r²SCAN", "starting_structure": "a calculated one, made by putting other elements into a structure from the Materials Project or the Crystallography Open Database and relaxing it with the learned potential PET-OMat"}, "values": {"has_imaginary_modes": true, "most_imaginary_frequency_cm-1": -34, "most_imaginary_at": "q = (0, 1/2, 1)", "highest_frequency_cm-1": 1299, "optical_frequencies_at_gamma_cm-1": [-28, -10, -10, 17, 32, 55, 58, 58, 65, 65, 82, 82, 108, 140, 140, 282, 282, 300, 300, 305, 311, 524, 524, 524, 524, 544, 579, 1037, 1042, 1262, 1262, 1278, 1278], "highest_longitudinal_frequency_at_gamma_cm-1": 1299, "frequencies_at_zone_boundary_cm-1": {"q = (0, 1/2, 1)": [-34, 13, 24, 25, 32, 34, 42, 52, 54, 63, 65, 68, 85, 87, 88, 100, 123, 139, 285, 287, 296, 302, 306, 312, 523, 523, 525, 526, 560, 563, 1039, 1040, 1265, 1273, 1273, 1297], "q = (1/2, 0, 1/2)": [-33, 22, 25, 25, 30, 31, 43, 45, 51, 62, 67, 69, 78, 88, 95, 109, 123, 130, 286, 292, 296, 296, 305, 311, 523, 525, 526, 531, 556, 557, 1039, 1039, 1262, 1277, 1287, 1287], "q = (0, 0, 3/2)": [-29, -13, -13, -8, -8, 19, 38, 44, 57, 57, 67, 67, 87, 91, 93, 93, 131, 131, 289, 289, 294, 294, 301, 326, 522, 522, 527, 527, 577, 605, 1041, 1048, 1263, 1263, 1276, 1276]}, "dispersion_cm-1": {"(ζ, 0, 0)": {"ζ = 0": [-28, -10, 0, 0, 0, 17, 23, 32, 55, 58, 65, 65, 82, 83, 98, 108, 140, 140, 282, 283, 300, 300, 305, 311, 524, 524, 524, 533, 544, 579, 1037, 1042, 1262, 1278, 1278, 1299], "ζ = 3/4*": [-34, 13, 16, 23, 25, 28, 36, 38, 56, 65, 69, 71, 80, 83, 94, 101, 130, 132, 287, 288, 296, 297, 304, 318, 522, 523, 525, 526, 562, 580, 1040, 1042, 1262, 1276, 1280, 1283], "ζ = 11/8*": [-34, 13, 21, 26, 30, 35, 37, 50, 54, 63, 66, 68, 86, 87, 89, 99, 125, 138, 285, 288, 296, 299, 306, 313, 523, 523, 524, 526, 560, 569, 1040, 1040, 1265, 1273, 1274, 1295], "ζ = 3/2": [-34, 13, 24, 25, 32, 34, 42, 52, 54, 63, 65, 68, 85, 87, 88, 100, 123, 139, 285, 287, 296, 302, 306, 312, 523, 523, 525, 526, 560, 563, 1039, 1040, 1265, 1273, 1273, 1297]}, "(ζ, ζ, 0)": {"ζ = 0": [-28, -10, 0, 0, 0, 17, 23, 32, 55, 58, 65, 65, 82, 83, 98, 108, 140, 140, 282, 283, 300, 300, 305, 311, 524, 524, 524, 533, 544, 579, 1037, 1042, 1262, 1278, 1278, 1299], "ζ = 1/3*": [-23, -20, 23, 29, 30, 33, 50, 50, 55, 63, 64, 75, 77, 83, 91, 108, 120, 134, 285, 287, 299, 299, 308, 309, 520, 524, 525, 532, 557, 559, 1039, 1039, 1264, 1277, 1282, 1288], "ζ = 1/2": [-34, 13, 24, 25, 32, 34, 42, 52, 54, 63, 65, 68, 85, 87, 88, 100, 123, 139, 285, 287, 296, 302, 306, 312, 523, 523, 525, 526, 560, 563, 1039, 1040, 1265, 1273, 1273, 1297]}, "(0, 0, ζ)": {"ζ = 0": [-28, -10, -10, 0, 0, 0, 17, 45, 58, 58, 65, 65, 77, 83, 83, 108, 140, 140, 282, 282, 300, 300, 305, 325, 524, 524, 524, 524, 579, 608, 1042, 1047, 1262, 1262, 1278, 1278], "ζ = 3/4*": [-28, -11, -11, -7, -7, 18, 27, 44, 57, 57, 66, 66, 79, 88, 88, 103, 136, 136, 284, 284, 298, 298, 303, 326, 522, 522, 526, 526, 578, 607, 1042, 1048, 1262, 1262, 1277, 1277], "ζ = 3/2": [-29, -13, -13, -8, -8, 19, 38, 44, 57, 57, 67, 67, 87, 91, 93, 93, 131, 131, 289, 289, 294, 294, 301, 326, 522, 522, 527, 527, 577, 605, 1041, 1048, 1263, 1263, 1276, 1276]}}, "density_of_states": {"bin_width_cm-1": 100, "percent_of_modes": [39, 8, 11, 6, 0, 17, 0, 0, 0, 0, 6, 0, 11], "percent_imaginary": 3.5}, "mean_frequency_cm-1": null, "zero_point_energy_meV_per_atom": null, "vibrational_entropy_J_per_K_mol_atoms": null, "isochoric_heat_capacity_J_per_K_mol_atoms": null}, "ground_state": {"method": "r²SCAN", "program": "our DFT code", "energy_above_hull_meV_per_atom": 0, "magnetic_order": "none"}, "notes_on_the_results": {"notes": ["There are imaginary modes at 4 of the 4 wavevectors that were calculated. The lowest calculated mode is 34i cm⁻¹ at q = (0, 1/2, 1). It has 56% of its kinetic energy on O and 43% on Tl, and moves the atoms mostly perpendicular to c. O moves furthest. So the crystal would distort at 0 K, unless zero-point motion prevents it. Heat can make such a structure stable, which harmonic phonons can't show.", "The sums over the modes don't count as values, since they need every mode to be real. With every imaginary mode, which is 3.5% of all, taken as a real one of the same size, the sums over the zone give a mean frequency of 370 cm⁻¹, a zero-point energy of 68.7 meV per atom, and at 298 K an entropy of 34.7 and a heat capacity of 18.8 J/(K·mol of atoms). The lowest gap in the spectrum runs from 140 to 282 cm⁻¹.", "The remaining notes are on the crystal's structure and ground state.", "The crystal's relaxation began in space group R32 with 12 atoms in the primitive cell, and ended within 0.03 Å of the higher symmetry of space group R-3m."]}, "run_times": {"this_property": ["Our DFT code, r²SCAN single point, 13 runs (12 atoms, 4×4×4 k-mesh): 11 to 31 s each on 4 vCPUs (Intel Xeon), summing to 5.2 min.", "Our DFT code, r²SCAN single point, 29 runs (24 atoms, 32 k-points): 9 to 26 s each on 16 vCPUs (Intel Xeon), summing to 7.8 min.", "Our DFT code, r²SCAN DFPT permittivity and Born charges with their ground state (12 atoms, 49 k-points, further k-points of its own for the field's response): 7 s on 16 vCPUs (Intel Xeon).", "phonopy, phonon spectrum and thermal properties from given force constants (12 atoms): 8 s on 4 vCPUs (Intel Xeon).", "phonopy, phonon density of states from given force constants (12 atoms): 5 s on 4 vCPUs (Intel Xeon).", "phonopy, phonon dispersion from given force constants (12 atoms): 2 s on 4 vCPUs (Intel Xeon).", "Together these used 2.5 vCPU-hours."]}}